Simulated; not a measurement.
{"formula": "La3V2N6", "space_group": "I4/mmm", "property": "electric field gradients and quadrupole couplings", "method": {"name": "r²SCAN", "program": "dft", "known_error": "In our tests on 74 crystals, 83 quadrupole couplings of various elements lay typically 10% from the measured ones, and within 25% four times in five, though small ones can be far off."}, "notes": ["The gradients are for atoms at rest. Vzz is the tensor's principal value of largest size. A coupling is the size of eQVzz/h, for the isotope's tabulated quadrupole moment Q (Stone, IAEA, INDC(NDS)-0833, 2021). A site's number counts its element's sites in the structure's order."], "structure": {"cell": {"a": 3.898, "c": 20.02}, "sites": [["La", "2a", 0, 0, 0], ["La", "4e", 0, 0, 0.1773], ["V", "4e", 0, 0, 0.3964], ["N", "4e", 0, 0, 0.3071], ["N", "8g", 0, 0.5, 0.0872]], "relaxed_in": "r²SCAN", "starting_structure": "a measured one from the Crystallography Open Database"}, "values": {"sites": {"La1": {"Vzz_1e21_V_per_m2": -7.68, "asymmetry": 0.0, "isotope": "139La", "quadrupole_coupling_size_MHz": 38.2, "highest_NQR_line_MHz": 8.19}, "La2": {"Vzz_1e21_V_per_m2": -7.78, "asymmetry": 0.0, "isotope": "139La", "quadrupole_coupling_size_MHz": 38.8, "highest_NQR_line_MHz": 8.31}, "V": {"Vzz_1e21_V_per_m2": 5.1, "asymmetry": 0.0, "Vzz_axis": "along c (towards a neighbouring N)", "isotope": "51V", "quadrupole_coupling_size_MHz": 6.42, "highest_NQR_line_MHz": 1.37}, "N1": {"Vzz_1e21_V_per_m2": -1.7, "asymmetry": 0.0, "isotope": "14N", "quadrupole_coupling_size_MHz": 0.84, "highest_NQR_line_MHz": 0.63}, "N2": {"Vzz_1e21_V_per_m2": -1.7, "asymmetry": 0.53, "isotope": "14N", "quadrupole_coupling_size_MHz": 0.842, "highest_NQR_line_MHz": 0.742}}}, "ground_state": {"method": "r²SCAN", "program": "dft", "energy_above_hull_meV_per_atom": 0, "magnetic_order": "none"}, "notes_on_the_results": {"notes": ["By Löwdin's projections, V's d orbitals hold 3.50 electrons, and dxy + dx²−y² − (dxz + dyz)/2 − dz² is −0.01, with z along the axis of Vzz. These counts move charge from anions to cations, so they compare only between sites with like neighbours, and to about 0.03 electron. A positive imbalance makes Vzz more positive, but uneven p orbitals, which aren't counted, often outweigh it.", "At La1, La2, N1 and N2, a coarser mesh of k-points may change the gradient by up to a quarter, or by 0.04 × 10²¹ V/m² where it is small."]}, "run_times": {"this_property": ["r²SCAN single point with electric field gradients (11 atoms, 1,600 k-points): 12 s on 16 vCPUs (AMD EPYC).", "r²SCAN single point with electric field gradients (11 atoms, 675 k-points): 16 s on 4 vCPUs (Intel Xeon).", "r²SCAN single point (11 atoms, 675 k-points): 23 s on 4 vCPUs (Intel Xeon).", "Together these used 5.8 vCPU-minutes."]}}